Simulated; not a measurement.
{"formula": "K3Ta2AsSe11", "space_group": "Cc", "property": "relaxed structure and ground state", "method": {"name": "B3LYP", "program": "dft", "in_general": "The crystal is relaxed with density functional theory in a plane-wave PAW code, using B3LYP, a hybrid functional that was fitted to molecules, with a fifth of exact exchange, with spin. DFT starts from a learned potential's guess (PET-MAD or PET-OMat) where that lies near the starting structure, and from the starting structure too where the guess goes far. A few collinear magnetic orders are tried wherever a moment survives, and the relaxation keeps the starting symmetry unless such an order lowers it. All this is at 0 K, for perfectly ordered crystals, without zero-point energy, spin–orbit coupling, a Hubbard U or long-range dispersion forces. Here r²SCAN relaxes each crystal first and searches its magnetic orders. B3LYP then relaxes it again on a coarser k-mesh, and its energy is corrected to the usual mesh by the change that r²SCAN shows between the two. In HSE06, where we tested it, that leaves an error of about 2 meV per atom in an insulator, and up to 20 in a metal. Where both functionals give a crystal no moments and a gap of over 0.15 eV, and r²SCAN shows that the coarser mesh displaces its structure, that is corrected in the same way."}, "values": {"volume_Å3_per_atom": 32.4, "density_g_per_cm3": 4.29, "formation_energy_eV_per_atom": -0.848, "band_gap_eV": 2.49, "least_direct_gap_eV": 2.53, "magnetic_order": "none"}, "structure": {"cell": {"a": 15.553, "b": 13.841, "c": 10.37, "beta": 99.27}, "sites": [["K", "4a", 0, 0.0689, 0], ["K", "4a", 0.1246, 0.4054, 0.7592], ["K", "4a", 0.2456, 0.0663, 0.6435], ["Ta", "4a", 0.2026, 0.2281, 0.2754], ["Ta", "4a", 0.3941, 0.2911, 0.0998], ["As", "4a", 0.4655, 0.1446, 0.8384], ["Se", "4a", 0.0385, 0.1646, 0.6854], ["Se", "4a", 0.0996, 0.2949, 0.0725], ["Se", "4a", 0.1217, 0.3509, 0.4165], ["Se", "4a", 0.1372, 0.082, 0.3285], ["Se", "4a", 0.2176, 0.1964, 0.028], ["Se", "4a", 0.3087, 0.4492, 0.0239], ["Se", "4a", 0.3089, 0.4014, 0.2427], ["Se", "4a", 0.3239, 0.2559, 0.4818], ["Se", "4a", 0.3695, 0.1689, 0.307], ["Se", "4a", 0.4038, 0.3021, 0.8487], ["Se", "4a", 0.4171, 0.1017, 0.0439]], "relaxed_in": "B3LYP", "starting_structure": "a measured one from the Crystallography Open Database", "before_relaxation": {"space_group": "Cc", "cell": {"a": 14.924, "b": 12.938, "c": 9.943, "beta": 100.32}, "sites": [["K", "4a", 0, 0.0675, 0], ["K", "4a", 0.1196, 0.4193, 0.7515], ["K", "4a", 0.2468, 0.0768, 0.6657], ["Ta", "4a", 0.2014, 0.2274, 0.272], ["Ta", "4a", 0.3861, 0.2904, 0.0871], ["As", "4a", 0.4651, 0.1494, 0.818], ["Se", "4a", 0.0383, 0.1704, 0.6733], ["Se", "4a", 0.0902, 0.3098, 0.0718], ["Se", "4a", 0.1208, 0.3481, 0.4265], ["Se", "4a", 0.1297, 0.0765, 0.3289], ["Se", "4a", 0.2062, 0.2015, 0.0126], ["Se", "4a", 0.3006, 0.4625, 0.0241], ["Se", "4a", 0.3089, 0.4046, 0.2488], ["Se", "4a", 0.3337, 0.2471, 0.4821], ["Se", "4a", 0.3703, 0.1554, 0.2944], ["Se", "4a", 0.3952, 0.3136, 0.828], ["Se", "4a", 0.4006, 0.0925, 0.0125]]}}, "measured": ["Measured at an unlisted temperature: a = 14.924 Å, b = 12.938 Å, c = 9.943 Å and β = 100.32° (Do and Kanatzidis, Journal of Alloys and Compounds 381, 41, 2004; COD 1536479). The relaxed volume is 16.6% larger. In the measured cell, the relaxed fractional coordinates put the farthest atom 0.31 Å from its measured place. One K atom's nearest As in the measured crystal lies at 3.47 Å, and in the relaxed one those two lie 3.84 Å apart. Either the calculation or the measurement may be at fault, since published coordinates are often much less sure than the cell."], "notes_on_the_results": {"notes": ["Relaxed K₃Ta₂AsSe₁₁: space group Cc, 34 atoms in the primitive cell, 32.40 Å³ per atom, 4.29 g/cm³", "Neighbours: K1 has 9 Se at 3.45 to 3.79 Å [1 more Se at 4.19 Å]. K2 has 9 Se at 3.62 to 4.20 Å [3 more Se at 4.52 to 4.57 Å]. K3 has 7 Se at 3.43 to 4.02 Å and 1 As at 3.84 Å [3 more Se at 4.42 to 4.48 Å]. Ta1 has 7 Se at 2.37 to 2.96 Å [distorted TaSe₇ pentagonal bipyramid]. Ta2 has 7 Se at 2.36 to 3.03 Å [distorted TaSe₇ pentagonal bipyramid]. As has 3 Se (1 at 2.39 and 2 at 2.44 Å) and 1 K at 3.84 Å. Se1 and Se4 have 1 Ta at 2.36 to 2.37 Å and 4 K at 3.43 to 3.76 Å. Se2, Se6 and Se8 have 1 Se at 2.36 to 2.39 Å, 1 Ta at 2.60 to 2.64 Å (Se–Se–Ta 64 to 65°) and 2 K at 3.44 to 3.68 Å. Se3 and Se11 have 1 As at 2.44 Å, 1 Ta at 2.68 to 2.72 Å (As–Se–Ta 91 to 111°) and 2 K at 3.62 to 3.80 Å. Se5 has 1 Se at 2.39 Å, 2 Ta at 2.65 and 3.03 Å and 3 K (1 at 3.79, 1 at 3.83 and 1 at 4.12 Å). Se7 has 1 Se at 2.36 Å, 2 Ta at 2.63 and 2.96 Å and 2 K at 3.68 and 3.94 Å. Se9 has 1 Se at 2.38 Å, 2 Ta at 2.69 and 2.81 Å and 2 K at 4.02 and 4.20 Å. Se10 has 1 As at 2.39 Å and 1 Ta at 2.64 Å (As–Se–Ta 95°). The shortest Ta–Ta distance is 3.83 Å.", "Formation energy: −0.848 eV per atom, from bcc K (space group Im-3m), bcc Ta (space group Im-3m), grey As (space group R-3m) and trigonal Se (space group P3_121).", "Magnetism: no moments.", "r²SCAN had relaxed the crystal to 28.92 Å³ per atom.", "Band gap (B3LYP): 2.49 eV, indirect, from the zone-boundary point k = (1, 0, 0) to a point near k = (0.89, 0.01, −0.55). At their nearest, the two edges' k-points lie 0.27 Å⁻¹ apart. The least direct gap is 2.53 eV, at a point near k = (0.71, 0.05, −0.56). On this structure r²SCAN's gap is 1.55 eV, and its least direct gap is 1.59 eV. Here k is in the reciprocal axes of the conventional cell."]}, "run_times": {"this_calculation": ["The learned potential PET-MAD, first guess at the structure, which DFT may not use (34 atoms): 11 s on 4 vCPUs (Intel Xeon).", "r²SCAN single point, 3 runs (34 atoms): from 27 s (12 k-points, spin-polarised) to 55 s (48 k-points) on 16 vCPUs (Intel Xeon), summing to 1.9 min.", "r²SCAN single point (34 atoms, 9 k-points): 48 s on 4 vCPUs (Intel Xeon).", "r²SCAN relaxation (34 atoms, 12 k-points, 8 steps): 48 s on 16 vCPUs (Intel Xeon).", "B3LYP relaxation (34 atoms, 9 k-points, 10 steps): 3.6 min on 32 vCPUs (AMD EPYC).", "r²SCAN single point with band energies, 3 runs (34 atoms, 12 k-points): from 68 s (bands at 45 k-points) to 85 s (bands at 37 k-points) on 16 vCPUs, summing to 3.7 min.", "B3LYP single point with band energies (34 atoms, 9 k-points, bands at 4 k-points): 2.4 min on 32 vCPUs (AMD EPYC).", "Together these used 5.0 vCPU-hours."]}}